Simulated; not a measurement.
{"formula": "BaPt2S4", "space_group": "P2_1/m", "property": "electric field gradients and quadrupole couplings", "method": {"name": "r²SCAN", "program": "dft", "known_error": "In our tests on 74 crystals, 83 quadrupole couplings of various elements lay typically 10% from the measured ones, and within 25% four times in five, though small ones can be far off."}, "notes": ["The gradients are for atoms at rest. Vzz is the tensor's principal value of largest size. A coupling is the size of eQVzz/h, for the isotope's tabulated quadrupole moment Q (Stone, IAEA, INDC(NDS)-0833, 2021). A site's number counts its element's sites in the structure's order.", "Spin–orbit coupling is left out, which can move the gradients at and beside Pt. In our tests it moved some heavy elements' by next to nothing, and Bi's in Bi₂Se₃ by over half.", "The remaining notes are on the crystal's structure and ground state.", "The gap in r²SCAN is typically 20 to 30% too narrow, by our tests."], "caution": "Some of these results are doubtful; see the notes after them.", "structure": {"cell": {"a": 6.868, "b": 6.919, "c": 7.087, "beta": 109.72}, "sites": [["Ba", "2e", 0.2799, 0.25, 0.4939], ["Pt", "2a", 0, 0, 0], ["Pt", "2e", 0.5094, 0.25, 0.005], ["S", "2e", 0.0162, 0.25, 0.7861], ["S", "2e", 0.7877, 0.25, 0.5028], ["S", "4f", 0.3605, 0.0037, 0.1334]], "relaxed_in": "r²SCAN", "starting_structure": "a guess, made by putting other elements into another crystal's structure, and relaxing or resizing it with learned potentials"}, "values": {"sites": {"Ba": {"Vzz_1e21_V_per_m2": -4.09, "asymmetry": 0.26, "isotope": "137Ba", "quadrupole_coupling_size_MHz": 23.3, "highest_NQR_line_MHz": 11.8}, "Pt1": {"Vzz_1e21_V_per_m2": null}, "Pt2": {"Vzz_1e21_V_per_m2": null}, "S1": {"Vzz_1e21_V_per_m2": 16.4, "asymmetry": 0.77, "Vzz_axis": "towards a neighbouring S", "isotope": "33S", "quadrupole_coupling_size_MHz": 27.5, "highest_NQR_line_MHz": 15.0}, "S2": {"Vzz_1e21_V_per_m2": 26.1, "asymmetry": 0.07, "Vzz_axis": "towards a neighbouring S", "isotope": "33S", "quadrupole_coupling_size_MHz": 43.9, "highest_NQR_line_MHz": 21.9}, "S3": {"Vzz_1e21_V_per_m2": -7.79, "asymmetry": 0.6, "Vzz_axis": "at 66° to its shortest bond (to Pt)", "isotope": "33S", "quadrupole_coupling_size_MHz": 13.1, "highest_NQR_line_MHz": 6.92}}}, "ground_state": {"method": "r²SCAN", "program": "dft", "energy_above_hull_meV_per_atom": 0, "magnetic_order": "none"}, "notes_on_the_results": {"notes": ["In 10²¹ V/m², Vzz comes out as +18.6 (asymmetry 0.46) at Pt1 and +19.6 (asymmetry 0.50) at Pt2. That isn't given as a value, since it's what is left of large parts that cancel, on which our codes have disagreed.", "By Löwdin's projections, S1's p orbital along the axis of Vzz holds 1.12 electrons, and the two across it 1.56 each on average; S2's p orbital along the axis of Vzz holds 1.04 electrons, and the two across it 1.74 each on average; S3's p orbital along the axis of Vzz holds 1.63 electrons, and the two across it 1.45 each on average. These counts move charge from anions to cations, so they compare only between sites with like neighbours, and to about 0.03 electron. In our tests such counts followed large changes of a gradient, but not always those of about 10%."]}, "run_times": {"this_property": ["r²SCAN single point with electric field gradients (14 atoms, 150 k-points): 9 s on 16 vCPUs (AMD EPYC).", "r²SCAN single point (14 atoms, 150 k-points): 10 s on 16 vCPUs (AMD EPYC).", "Together these used 5.1 vCPU-minutes."]}}